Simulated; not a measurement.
{"material": "amorphous Hf₀.₇Al₀.₃O₁.₃₅N₀.₃₄ on GaN", "family": "amorphous insulators on GaN and silicon carbide", "design": {"channel": "GaN", "host": "Hf", "guest": "Al", "share": 0.3, "nitrogen": 0.2}, "what": "one periodic stack of amorphous Hf₀.₇Al₀.₃O₁.₃₅N₀.₃₄ and GaN(0001), with two interfaces", "formula": "Al13Ga120Hf30H18N137O63", "method": "Quenched from the melt with the learned potential PET-MAD, and partly relaxed in r²SCAN with the channel's inner planes held. The barriers use this stack's line-up, HSE06 edges for the channel, and dielectric-dependent PBE0 edges for the vibrating glass. The channel is two mirrored halves, whose backs are capped with hydrogen and face each other across a gap.", "check_against_measurements": {"summary": "Barriers for holes were compared with 18 photoemission values from three groups, mostly of simple oxides on GaN. A change of insulator within one group's values was 0.63 eV off, against 1.03 eV for predicting no change, but among the metal oxides alone it was hardly better than predicting no change. Barriers for electrons failed the same check (1.6 eV off, no better than no change), and oxynitrides, the interface's own dipole and the other properties are unchecked.", "properties": {"barrier for holes": {"bar": "missed, with an error in a change of 0.63 eV, where 0.5 was allowed and predicting no change gives 1.03", "least_change_taken_as_resolved": "0.65 eV"}}, "failed": {"barrier for electrons": "an error in a change of 1.63 eV, against a bar of 0.50 and 1.60 for predicting no change"}}, "known_limit": "Against 12 measured cases on GaN and SiC, ten of this method's conduction edges were within about 0.8 eV, as often high as low. MgO's was about 3 eV too low, and that of an oxide of Al and Ti 1.5 eV too high. So a change in the barrier for electrons between insulators was no better than predicting none.", "caveats": ["By our own rule, a cell is partly crystallised if its cations' strongest Bragg peak is over half a perfect crystal's. Glassy ones have 0.15 to 0.4 of it, and some lie between.", "The hybrid's gaps of these glasses can miss those of real films by about 2 eV either way. Silica's is 9.9 eV against a measured 8.9 (Afanas'ev and Stesmans, 2000), and MgO's barriers on GaN are 2.3 eV for holes and 0.1 for electrons, against a measured 1.2 and 2.8 (Supardan and colleagues, 2019)."], "against_photoemission": "This very pair wasn't compared. In the check's HfO₂ on GaN, the barrier for holes is 0.31 eV above the median of 2 series of measurements (whose values span 1.3 eV). Nitrogen moves the valence edge, and this design may miss by another amount.", "quench_ps": 13.8, "partly_crystallised": false, "strongest_bragg_peak_of_the_cations": 0.228, "barriers_ev": {"electrons": 1.523, "holes": 0.22}, "r2scan_gap_at_one_k_point_ev": 1.699, "largest_force_left_ev_angstrom": 0.09, "structure_from_learned_potential": {"lattice_angstrom": [[9.567, 5.524, 0.0], [-9.567, 5.524, 0.0], [0.0, 0.0, 46.134]], "sites_fractional": [["Ga", 0.9997, 0.5042, 0.6096], ["Ga", 0.1641, 0.836, 0.6087], ["Ga", 0.9935, 0.0001, 0.6076], ["Ga", 0.1661, 0.3411, 0.6109], ["Ga", 0.327, 0.6712, 0.6052], ["Ga", 0.3298, 0.1677, 0.6095], ["Ga", 0.4923, 0.4996, 0.6071], ["Ga", 0.6573, 0.8349, 0.6071], ["Ga", 0.4963, 0.0046, 0.606], ["Ga", 0.6648, 0.3334, 0.6079], ["Ga", 0.8327, 0.6697, 0.6066], ["Ga", 0.8315, 0.171, 0.6085], ["N", 0.16, 0.6693, 0.593], ["N", 0.329, 0.0039, 0.5941], ["N", 0.1636, 0.171, 0.5965], ["N", 0.3294, 0.5028, 0.5939], ["N", 0.4955, 0.8375, 0.5928], ["N", 0.4965, 0.3327, 0.5948], ["N", 0.6623, 0.6678, 0.5949], ["N", 0.8276, 0.0018, 0.5947], ["N", 0.6651, 0.1697, 0.5938], ["N", 0.8305, 0.5005, 0.5946], ["N", 0.9958, 0.8361, 0.5934], ["N", 0.0008, 0.3374, 0.595], ["Ga", 0.165, 0.6669, 0.5515], ["Ga", 0.3321, 0.0003, 0.5519], ["Ga", 0.1668, 0.1678, 0.5528], ["Ga", 0.3322, 0.4996, 0.5517], ["Ga", 0.4996, 0.8339, 0.551], ["Ga", 0.4996, 0.3324, 0.5521], ["Ga", 0.6661, 0.6667, 0.5519], ["Ga", 0.8329, 0.0006, 0.552], ["Ga", 0.667, 0.1673, 0.5516], ["Ga", 0.8336, 0.4998, 0.5521], ["Ga", 0.9999, 0.8337, 0.5516], ["Ga", 0.001, 0.3344, 0.5526], ["N", 0.0, 0.5, 0.538], ["N", 0.1667, 0.8333, 0.538], ["N", 0.0, 0.0, 0.538], ["N", 0.1667, 0.3333, 0.538], ["N", 0.3333, 0.6667, 0.538], ["N", 0.3333, 0.1667, 0.538], ["N", 0.5, 0.5, 0.538], ["N", 0.6667, 0.8333, 0.538], ["N", 0.5, 0.0, 0.538], ["N", 0.6667, 0.3333, 0.538], ["N", 0.8333, 0.6667, 0.538], ["N", 0.8333, 0.1667, 0.538], ["Ga", 0.0, 0.5, 0.4956], ["Ga", 0.1667, 0.8333, 0.4956], ["Ga", 0.0, 0.0, 0.4956], ["Ga", 0.1667, 0.3333, 0.4956], ["Ga", 0.3333, 0.6667, 0.4956], ["Ga", 0.3333, 0.1667, 0.4956], ["Ga", 0.5, 0.5, 0.4956], ["Ga", 0.6667, 0.8333, 0.4956], ["Ga", 0.5, 0.0, 0.4956], ["Ga", 0.6667, 0.3333, 0.4956], ["Ga", 0.8333, 0.6667, 0.4956], ["Ga", 0.8333, 0.1667, 0.4956], ["N", 0.1667, 0.6667, 0.4817], ["N", 0.3333, 1.0, 0.4817], ["N", 0.1667, 0.1667, 0.4817], ["N", 0.3333, 0.5, 0.4817], ["N", 0.5, 0.8333, 0.4817], ["N", 0.5, 0.3333, 0.4817], ["N", 0.6667, 0.6667, 0.4817], ["N", 0.8333, 1.0, 0.4817], ["N", 0.6667, 0.1667, 0.4817], ["N", 0.8333, 0.5, 0.4817], ["N", 0.0, 0.8333, 0.4817], ["N", 1.0, 0.3333, 0.4817], ["Ga", 0.1667, 0.6667, 0.4393], ["Ga", 0.3333, 1.0, 0.4393], ["Ga", 0.1667, 0.1667, 0.4393], ["Ga", 0.3333, 0.5, 0.4393], ["Ga", 0.5, 0.8333, 0.4393], ["Ga", 0.5, 0.3333, 0.4393], ["Ga", 0.6667, 0.6667, 0.4393], ["Ga", 0.8333, 1.0, 0.4393], ["Ga", 0.6667, 0.1667, 0.4393], ["Ga", 0.8333, 0.5, 0.4393], ["Ga", 0.0, 0.8333, 0.4393], ["Ga", 1.0, 0.3333, 0.4393], ["N", 0.0, 0.5, 0.4254], ["N", 0.1667, 0.8333, 0.4254], ["N", 0.0, 0.0, 0.4254], ["N", 0.1667, 0.3333, 0.4254], ["N", 0.3333, 0.6667, 0.4254], ["N", 0.3333, 0.1667, 0.4254], ["N", 0.5, 0.5, 0.4254], ["N", 0.6667, 0.8333, 0.4254], ["N", 0.5, 0.0, 0.4254], ["N", 0.6667, 0.3333, 0.4254], ["N", 0.8333, 0.6667, 0.4254], ["N", 0.8333, 0.1667, 0.4254], ["Ga", 0.0, 0.5, 0.383], ["Ga", 0.1667, 0.8333, 0.383], ["Ga", 0.0, 0.0, 0.383], ["Ga", 0.1667, 0.3333, 0.383], ["Ga", 0.3333, 0.6667, 0.383], ["Ga", 0.3333, 0.1667, 0.383], ["Ga", 0.5, 0.5, 0.383], ["Ga", 0.6667, 0.8333, 0.383], ["Ga", 0.5, 0.0, 0.383], ["Ga", 0.6667, 0.3333, 0.383], ["Ga", 0.8333, 0.6667, 0.383], ["Ga", 0.8333, 0.1667, 0.383], ["N", 0.1667, 0.6667, 0.3691], ["N", 0.3333, 1.0, 0.3691], ["N", 0.1667, 0.1667, 0.3691], ["N", 0.3333, 0.5, 0.3691], ["N", 0.5, 0.8333, 0.3691], ["N", 0.5, 0.3333, 0.3691], ["N", 0.6667, 0.6667, 0.3691], ["N", 0.8333, 1.0, 0.3691], ["N", 0.6667, 0.1667, 0.3691], ["N", 0.8333, 0.5, 0.3691], ["N", 0.0, 0.8333, 0.3691], ["N", 1.0, 0.3333, 0.3691], ["H", 0.3333, 1.0, 0.347], ["H", 0.1667, 0.1667, 0.347], ["H", 0.3333, 0.5, 0.347], ["H", 0.5, 0.8333, 0.347], ["H", 0.6667, 0.6667, 0.347], ["H", 0.6667, 0.1667, 0.347], ["H", 0.8333, 0.5, 0.347], ["H", 0.0, 0.8333, 0.347], ["H", 1.0, 0.3333, 0.347], ["Ga", 0.9997, 0.4982, 0.9988], ["Ga", 0.1642, 0.8321, 0.9983], ["Ga", 0.0024, 0.0029, 0.0018], ["Ga", 0.1744, 0.333, 0.997], ["Ga", 0.3315, 0.6681, 0.0004], ["Ga", 0.3342, 0.1635, 0.0019], ["Ga", 0.498, 0.499, 0.9996], ["Ga", 0.6663, 0.8339, 0.0047], ["Ga", 0.4966, 0.9999, 0.9996], ["Ga", 0.6638, 0.3293, 0.9997], ["Ga", 0.8325, 0.6659, 0.001], ["Ga", 0.8315, 0.1646, 0.0014], ["N", 0.1629, 0.6653, 0.0137], ["N", 0.3289, 0.9952, 0.0149], ["N", 0.1685, 0.1694, 0.0143], ["N", 0.3328, 0.5004, 0.0134], ["N", 0.4973, 0.8331, 0.0141], ["N", 0.5, 0.334, 0.0135], ["N", 0.6655, 0.6634, 0.0145], ["N", 0.8359, 0.002, 0.0155], ["N", 0.6649, 0.1635, 0.0144], ["N", 0.8333, 0.4986, 0.0132], ["N", 0.9981, 0.8336, 0.0136], ["N", 0.0041, 0.3324, 0.0121], ["Ga", 0.1658, 0.6667, 0.0559], ["Ga", 0.3325, 0.9987, 0.0565], ["Ga", 0.1672, 0.168, 0.0565], ["Ga", 0.333, 0.4996, 0.0558], ["Ga", 0.4984, 0.8334, 0.0566], ["Ga", 0.5004, 0.3337, 0.0561], ["Ga", 0.6665, 0.6652, 0.0568], ["Ga", 0.8345, 0.0012, 0.0574], ["Ga", 0.666, 0.1659, 0.0564], ["Ga", 0.8336, 0.4993, 0.0559], ["Ga", 0.0004, 0.8334, 0.0562], ["Ga", 0.0018, 0.3338, 0.0554], ["N", 0.0, 0.5, 0.0702], ["N", 0.1667, 0.8333, 0.0702], ["N", 0.0, 0.0, 0.0702], ["N", 0.1667, 0.3333, 0.0702], ["N", 0.3333, 0.6667, 0.0702], ["N", 0.3333, 0.1667, 0.0702], ["N", 0.5, 0.5, 0.0702], ["N", 0.6667, 0.8333, 0.0702], ["N", 0.5, 0.0, 0.0702], ["N", 0.6667, 0.3333, 0.0702], ["N", 0.8333, 0.6667, 0.0702], ["N", 0.8333, 0.1667, 0.0702], ["Ga", 0.0, 0.5, 0.1126], ["Ga", 0.1667, 0.8333, 0.1126], ["Ga", 0.0, 0.0, 0.1126], ["Ga", 0.1667, 0.3333, 0.1126], ["Ga", 0.3333, 0.6667, 0.1126], ["Ga", 0.3333, 0.1667, 0.1126], ["Ga", 0.5, 0.5, 0.1126], ["Ga", 0.6667, 0.8333, 0.1126], ["Ga", 0.5, 0.0, 0.1126], ["Ga", 0.6667, 0.3333, 0.1126], ["Ga", 0.8333, 0.6667, 0.1126], ["Ga", 0.8333, 0.1667, 0.1126], ["N", 0.1667, 0.6667, 0.1265], ["N", 0.3333, 1.0, 0.1265], ["N", 0.1667, 0.1667, 0.1265], ["N", 0.3333, 0.5, 0.1265], ["N", 0.5, 0.8333, 0.1265], ["N", 0.5, 0.3333, 0.1265], ["N", 0.6667, 0.6667, 0.1265], ["N", 0.8333, 1.0, 0.1265], ["N", 0.6667, 0.1667, 0.1265], ["N", 0.8333, 0.5, 0.1265], ["N", 0.0, 0.8333, 0.1265], ["N", 1.0, 0.3333, 0.1265], ["Ga", 0.1667, 0.6667, 0.1689], ["Ga", 0.3333, 1.0, 0.1689], ["Ga", 0.1667, 0.1667, 0.1689], ["Ga", 0.3333, 0.5, 0.1689], ["Ga", 0.5, 0.8333, 0.1689], ["Ga", 0.5, 0.3333, 0.1689], ["Ga", 0.6667, 0.6667, 0.1689], ["Ga", 0.8333, 1.0, 0.1689], ["Ga", 0.6667, 0.1667, 0.1689], ["Ga", 0.8333, 0.5, 0.1689], ["Ga", 0.0, 0.8333, 0.1689], ["Ga", 1.0, 0.3333, 0.1689], ["N", 0.0, 0.5, 0.1828], ["N", 0.1667, 0.8333, 0.1828], ["N", 0.0, 0.0, 0.1828], ["N", 0.1667, 0.3333, 0.1828], ["N", 0.3333, 0.6667, 0.1828], ["N", 0.3333, 0.1667, 0.1828], ["N", 0.5, 0.5, 0.1828], ["N", 0.6667, 0.8333, 0.1828], ["N", 0.5, 0.0, 0.1828], ["N", 0.6667, 0.3333, 0.1828], ["N", 0.8333, 0.6667, 0.1828], ["N", 0.8333, 0.1667, 0.1828], ["Ga", 0.0, 0.5, 0.2252], ["Ga", 0.1667, 0.8333, 0.2252], ["Ga", 0.0, 0.0, 0.2252], ["Ga", 0.1667, 0.3333, 0.2252], ["Ga", 0.3333, 0.6667, 0.2252], ["Ga", 0.3333, 0.1667, 0.2252], ["Ga", 0.5, 0.5, 0.2252], ["Ga", 0.6667, 0.8333, 0.2252], ["Ga", 0.5, 0.0, 0.2252], ["Ga", 0.6667, 0.3333, 0.2252], ["Ga", 0.8333, 0.6667, 0.2252], ["Ga", 0.8333, 0.1667, 0.2252], ["N", 0.1667, 0.6667, 0.2391], ["N", 0.3333, 1.0, 0.2391], ["N", 0.1667, 0.1667, 0.2391], ["N", 0.3333, 0.5, 0.2391], ["N", 0.5, 0.8333, 0.2391], ["N", 0.5, 0.3333, 0.2391], ["N", 0.6667, 0.6667, 0.2391], ["N", 0.8333, 1.0, 0.2391], ["N", 0.6667, 0.1667, 0.2391], ["N", 0.8333, 0.5, 0.2391], ["N", 0.0, 0.8333, 0.2391], ["N", 1.0, 0.3333, 0.2391], ["H", 0.3333, 1.0, 0.2612], ["H", 0.1667, 0.1667, 0.2612], ["H", 0.3333, 0.5, 0.2612], ["H", 0.5, 0.8333, 0.2612], ["H", 0.6667, 0.6667, 0.2612], ["H", 0.6667, 0.1667, 0.2612], ["H", 0.8333, 0.5, 0.2612], ["H", 0.0, 0.8333, 0.2612], ["H", 1.0, 0.3333, 0.2612], ["N", 0.8829, 0.1332, 0.7442], ["Hf", 0.9168, 0.098, 0.8342], ["Al", 0.1735, 0.1589, 0.9453], ["Al", 0.1607, 0.4818, 0.9459], ["O", 0.0052, 0.0392, 0.9609], ["O", 0.3227, 0.1638, 0.6518], ["O", 0.9686, 0.7082, 0.896], ["O", 0.2039, 0.5274, 0.8233], ["Hf", 0.7889, 0.4858, 0.797], ["Al", 0.8362, 0.9998, 0.9487], ["O", 0.0197, 0.365, 0.6988], ["O", 0.3353, 0.8494, 0.9105], ["O", 0.3889, 0.4062, 0.8038], ["O", 0.9742, 0.9889, 0.6484], ["O", 0.9633, 0.8623, 0.7582], ["Hf", 0.3116, 0.9767, 0.9368], ["N", 0.9996, 0.4854, 0.9555], ["O", 0.5544, 0.0363, 0.7598], ["Hf", 0.804, 0.3191, 0.8691], ["O", 0.2424, 0.5444, 0.9118], ["Hf", 0.817, 0.3125, 0.938], ["N", 0.1346, 0.2144, 0.8302], ["Hf", 0.2055, 0.1598, 0.8713], ["O", 0.6217, 0.542, 0.9069], ["O", 0.8247, 0.1463, 0.9601], ["O", 0.8323, 0.1988, 0.6475], ["Hf", 0.8006, 0.8559, 0.674], ["O", 0.5286, 0.5216, 0.7482], ["O", 0.4622, 0.9918, 0.961], ["O", 0.1754, 0.854, 0.7448], ["O", 0.6688, 0.3086, 0.961], ["O", 0.6431, 0.6658, 0.6931], ["O", 0.3939, 0.7143, 0.6928], ["Hf", 0.1339, 0.9883, 0.6721], ["O", 0.5408, 0.7054, 0.7965], ["Hf", 0.257, 0.193, 0.8012], ["O", 0.1979, 0.3786, 0.6515], ["Hf", 0.9772, 0.7114, 0.7263], ["Hf", 0.2248, 0.066, 0.7395], ["O", 0.1476, 0.1703, 0.7646], ["Al", 0.7681, 0.5598, 0.886], ["O", 0.6307, 0.8318, 0.6475], ["Hf", 0.6893, 0.0596, 0.7231], ["O", 0.8302, 0.663, 0.6481], ["O", 0.5037, 0.9612, 0.6971], ["O", 0.3072, 0.1431, 0.9626], ["Al", 0.4816, 0.8429, 0.6624], ["N", 0.9638, 0.8325, 0.6959], ["Al", 0.5142, 0.1901, 0.8397], ["O", 0.1913, 0.9752, 0.7973], ["N", 0.3449, 0.7061, 0.7501], ["O", 0.503, 0.691, 0.9182], ["Al", 0.5284, 0.5445, 0.7849], ["O", 0.3979, 0.1768, 0.7646], ["O", 0.8204, 0.5672, 0.7526], ["Al", 0.5453, 0.1712, 0.7816], ["Al", 0.3631, 0.7223, 0.9243], ["Al", 0.0253, 0.8222, 0.7904], ["N", 0.1426, 0.844, 0.6482], ["Hf", 0.9844, 0.7216, 0.8493], ["O", 0.7765, 0.9911, 0.6939], ["Hf", 0.8365, 0.9479, 0.7599], ["O", 0.6066, 0.3091, 0.8124], ["O", 0.8511, 0.2343, 0.9021], ["N", 0.1184, 0.6742, 0.7001], ["O", 0.7946, 0.7271, 0.8675], ["O", 0.8062, 0.8893, 0.9183], ["Al", 0.8355, 0.8938, 0.8821], ["Hf", 0.3209, 0.4616, 0.8408], ["Hf", 0.1699, 0.5982, 0.7873], ["N", 0.1431, 0.8227, 0.9572], ["O", 0.7976, 0.9605, 0.8013], ["Hf", 0.4941, 0.8421, 0.7764], ["O", 0.9235, 0.824, 0.8209], ["Hf", 0.6915, 0.753, 0.8294], ["O", 0.6613, 0.3313, 0.6498], ["O", 0.7416, 0.9242, 0.8549], ["O", 0.8174, 0.5214, 0.6972], ["Hf", 0.6485, 0.5061, 0.6689], ["O", 0.2985, 0.4638, 0.7064], ["N", 0.0109, 0.6472, 0.7987], ["O", 0.3283, 0.6937, 0.6446], ["O", 0.6981, 0.3176, 0.7658], ["O", 0.4719, 0.0517, 0.8144], ["N", 0.203, 0.3405, 0.9524], ["Hf", 0.3182, 0.3252, 0.6799], ["O", 0.3221, 0.7944, 0.8017], ["Hf", 0.1928, 0.5436, 0.676], ["N", 0.3059, 0.3625, 0.8811], ["Hf", 0.6696, 0.6869, 0.9385], ["O", 0.6025, 0.2117, 0.871], ["Hf", 0.3053, 0.8188, 0.7175], ["O", 0.5118, 0.6163, 0.8486], ["N", 0.5107, 0.3438, 0.6973], ["Hf", 0.9856, 0.6603, 0.9367], ["O", 0.3136, 0.0206, 0.7026], ["O", 0.5106, 0.5249, 0.9594], ["N", 0.6396, 0.8465, 0.7436], ["O", 0.1868, 0.8509, 0.8491], ["O", 0.8134, 0.4505, 0.9084], ["Al", 0.0079, 0.6816, 0.6652], ["Hf", 0.6723, 0.3953, 0.728], ["O", 0.2106, 0.0904, 0.9127], ["Hf", 0.5034, 0.1453, 0.6787], ["N", 0.8332, 0.5094, 0.8503], ["Hf", 0.8568, 0.3414, 0.6738], ["O", 0.4942, 0.0031, 0.6463], ["O", 0.6888, 0.5906, 0.8023], ["O", 0.3028, 0.6473, 0.9606], ["O", 0.8629, 0.237, 0.8373], ["N", 0.0068, 0.5196, 0.651], ["O", 0.9912, 0.0421, 0.8721], ["O", 0.8296, 0.6648, 0.9586], ["N", 0.6864, 0.2342, 0.7053], ["O", 0.6977, 0.8501, 0.9656], ["Al", 0.2932, 0.9189, 0.8189], ["O", 0.1081, 0.4296, 0.762], ["Hf", 0.3865, 0.4724, 0.918], ["Hf", 0.0798, 0.2846, 0.7335], ["Hf", 0.4921, 0.6516, 0.7235], ["O", 0.3426, 0.1602, 0.842], ["O", 0.48, 0.4707, 0.6473], ["N", 0.1753, 0.1655, 0.7061]]}, "structure_after_r2scan": {"lattice_angstrom": [[9.567, 5.524, 0.0], [-9.567, 5.524, 0.0], [0.0, 0.0, 46.134]], "sites_fractional": [["Ga", 0.0035, 0.5035, 0.6098], ["Ga", 0.1675, 0.8354, 0.6087], ["Ga", 0.9971, 0.9996, 0.6078], ["Ga", 0.1698, 0.3403, 0.611], ["Ga", 0.3306, 0.6706, 0.6055], ["Ga", 0.3332, 0.1671, 0.6095], ["Ga", 0.4963, 0.4992, 0.6073], ["Ga", 0.6614, 0.8347, 0.6072], ["Ga", 0.4993, 0.0037, 0.606], ["Ga", 0.6677, 0.3327, 0.608], ["Ga", 0.8361, 0.6689, 0.6068], ["Ga", 0.8347, 0.1707, 0.6086], ["N", 0.1638, 0.6687, 0.593], ["N", 0.3325, 0.0038, 0.5939], ["N", 0.1668, 0.1704, 0.5964], ["N", 0.3333, 0.5026, 0.594], ["N", 0.4992, 0.8369, 0.5928], ["N", 0.4994, 0.3323, 0.5947], ["N", 0.6657, 0.6677, 0.5949], ["N", 0.8312, 0.0016, 0.5948], ["N", 0.6682, 0.1691, 0.5937], ["N", 0.8336, 0.4999, 0.5946], ["N", 0.9988, 0.8357, 0.5934], ["N", 0.0042, 0.3366, 0.595], ["Ga", 0.1654, 0.6668, 0.5517], ["Ga", 0.3326, 0.0004, 0.5519], ["Ga", 0.167, 0.1679, 0.5529], ["Ga", 0.3326, 0.4997, 0.5519], ["Ga", 0.4999, 0.8338, 0.5511], ["Ga", 0.4999, 0.3324, 0.5522], ["Ga", 0.6667, 0.6668, 0.5521], ["Ga", 0.8333, 0.0007, 0.5522], ["Ga", 0.6673, 0.1673, 0.5517], ["Ga", 0.8339, 0.4997, 0.5522], ["Ga", 0.0002, 0.8337, 0.5517], ["Ga", 0.0014, 0.3345, 0.5527], ["N", 0.0, 0.5, 0.538], ["N", 0.1667, 0.8333, 0.538], ["N", 0.0, 0.0, 0.538], ["N", 0.1667, 0.3333, 0.538], ["N", 0.3333, 0.6667, 0.538], ["N", 0.3333, 0.1667, 0.538], ["N", 0.5, 0.5, 0.538], ["N", 0.6667, 0.8333, 0.538], ["N", 0.5, 0.0, 0.538], ["N", 0.6667, 0.3333, 0.538], ["N", 0.8333, 0.6667, 0.538], ["N", 0.8333, 0.1667, 0.538], ["Ga", 0.0, 0.5, 0.4956], ["Ga", 0.1667, 0.8333, 0.4956], ["Ga", 0.0, 0.0, 0.4956], ["Ga", 0.1667, 0.3333, 0.4956], ["Ga", 0.3333, 0.6667, 0.4956], ["Ga", 0.3333, 0.1667, 0.4956], ["Ga", 0.5, 0.5, 0.4956], ["Ga", 0.6667, 0.8333, 0.4956], ["Ga", 0.5, 0.0, 0.4956], ["Ga", 0.6667, 0.3333, 0.4956], ["Ga", 0.8333, 0.6667, 0.4956], ["Ga", 0.8333, 0.1667, 0.4956], ["N", 0.1667, 0.6667, 0.4817], ["N", 0.3333, 1.0, 0.4817], ["N", 0.1667, 0.1667, 0.4817], ["N", 0.3333, 0.5, 0.4817], ["N", 0.5, 0.8333, 0.4817], ["N", 0.5, 0.3333, 0.4817], ["N", 0.6667, 0.6667, 0.4817], ["N", 0.8333, 1.0, 0.4817], ["N", 0.6667, 0.1667, 0.4817], ["N", 0.8333, 0.5, 0.4817], ["N", 0.0, 0.8333, 0.4817], ["N", 1.0, 0.3333, 0.4817], ["Ga", 0.1667, 0.6667, 0.4393], ["Ga", 0.3333, 1.0, 0.4393], ["Ga", 0.1667, 0.1667, 0.4393], ["Ga", 0.3333, 0.5, 0.4393], ["Ga", 0.5, 0.8333, 0.4393], ["Ga", 0.5, 0.3333, 0.4393], ["Ga", 0.6667, 0.6667, 0.4393], ["Ga", 0.8333, 1.0, 0.4393], ["Ga", 0.6667, 0.1667, 0.4393], ["Ga", 0.8333, 0.5, 0.4393], ["Ga", 0.0, 0.8333, 0.4393], ["Ga", 1.0, 0.3333, 0.4393], ["N", 0.0, 0.5, 0.4254], ["N", 0.1667, 0.8333, 0.4254], ["N", 0.0, 0.0, 0.4254], ["N", 0.1667, 0.3333, 0.4254], ["N", 0.3333, 0.6667, 0.4254], ["N", 0.3333, 0.1667, 0.4254], ["N", 0.5, 0.5, 0.4254], ["N", 0.6667, 0.8333, 0.4254], ["N", 0.5, 0.0, 0.4254], ["N", 0.6667, 0.3333, 0.4254], ["N", 0.8333, 0.6667, 0.4254], ["N", 0.8333, 0.1667, 0.4254], ["Ga", 0.0, 0.5, 0.383], ["Ga", 0.1667, 0.8333, 0.383], ["Ga", 0.0, 0.0, 0.383], ["Ga", 0.1667, 0.3333, 0.383], ["Ga", 0.3333, 0.6667, 0.383], ["Ga", 0.3333, 0.1667, 0.383], ["Ga", 0.5, 0.5, 0.383], ["Ga", 0.6667, 0.8333, 0.383], ["Ga", 0.5, 0.0, 0.383], ["Ga", 0.6667, 0.3333, 0.383], ["Ga", 0.8333, 0.6667, 0.383], ["Ga", 0.8333, 0.1667, 0.383], ["N", 0.1667, 0.6667, 0.3691], ["N", 0.3333, 1.0, 0.3691], ["N", 0.1667, 0.1667, 0.3691], ["N", 0.3333, 0.5, 0.3691], ["N", 0.5, 0.8333, 0.3691], ["N", 0.5, 0.3333, 0.3691], ["N", 0.6667, 0.6667, 0.3691], ["N", 0.8333, 1.0, 0.3691], ["N", 0.6667, 0.1667, 0.3691], ["N", 0.8333, 0.5, 0.3691], ["N", 0.0, 0.8333, 0.3691], ["N", 1.0, 0.3333, 0.3691], ["H", 0.3333, 1.0, 0.347], ["H", 0.1667, 0.1667, 0.347], ["H", 0.3333, 0.5, 0.347], ["H", 0.5, 0.8333, 0.347], ["H", 0.6667, 0.6667, 0.347], ["H", 0.6667, 0.1667, 0.347], ["H", 0.8333, 0.5, 0.347], ["H", 0.0, 0.8333, 0.347], ["H", 1.0, 0.3333, 0.347], ["Ga", 0.0015, 0.4965, 0.9988], ["Ga", 0.1653, 0.8306, 0.9984], ["Ga", 0.0031, 0.0015, 0.0017], ["Ga", 0.1759, 0.3308, 0.9969], ["Ga", 0.3328, 0.667, 0.0001], ["Ga", 0.3354, 0.1618, 0.002], ["Ga", 0.4995, 0.4982, 0.9993], ["Ga", 0.6672, 0.8325, 0.0042], ["Ga", 0.4979, 0.9993, 0.9995], ["Ga", 0.6655, 0.3286, 0.9994], ["Ga", 0.8337, 0.6649, 0.0008], ["Ga", 0.8323, 0.1628, 0.0013], ["N", 0.1647, 0.6641, 0.0138], ["N", 0.3303, 0.9939, 0.015], ["N", 0.1694, 0.1676, 0.0144], ["N", 0.3343, 0.4992, 0.0133], ["N", 0.4987, 0.8321, 0.014], ["N", 0.5014, 0.333, 0.0134], ["N", 0.6668, 0.6625, 0.0144], ["N", 0.8367, 0.0005, 0.0155], ["N", 0.6662, 0.1628, 0.0144], ["N", 0.835, 0.498, 0.0132], ["N", 0.9992, 0.8327, 0.0136], ["N", 0.0052, 0.3305, 0.0123], ["Ga", 0.1661, 0.6666, 0.0559], ["Ga", 0.3326, 0.9986, 0.0565], ["Ga", 0.1672, 0.1679, 0.0564], ["Ga", 0.333, 0.4995, 0.0557], ["Ga", 0.4986, 0.8334, 0.0564], ["Ga", 0.5006, 0.3337, 0.056], ["Ga", 0.6666, 0.6651, 0.0566], ["Ga", 0.8345, 0.001, 0.0573], ["Ga", 0.6661, 0.1658, 0.0563], ["Ga", 0.8338, 0.4994, 0.0558], ["Ga", 0.0005, 0.8333, 0.0561], ["Ga", 0.0017, 0.3335, 0.0554], ["N", 0.0, 0.5, 0.0702], ["N", 0.1667, 0.8333, 0.0702], ["N", 0.0, 0.0, 0.0702], ["N", 0.1667, 0.3333, 0.0702], ["N", 0.3333, 0.6667, 0.0702], ["N", 0.3333, 0.1667, 0.0702], ["N", 0.5, 0.5, 0.0702], ["N", 0.6667, 0.8333, 0.0702], ["N", 0.5, 0.0, 0.0702], ["N", 0.6667, 0.3333, 0.0702], ["N", 0.8333, 0.6667, 0.0702], ["N", 0.8333, 0.1667, 0.0702], ["Ga", 0.0, 0.5, 0.1126], ["Ga", 0.1667, 0.8333, 0.1126], ["Ga", 0.0, 0.0, 0.1126], ["Ga", 0.1667, 0.3333, 0.1126], ["Ga", 0.3333, 0.6667, 0.1126], ["Ga", 0.3333, 0.1667, 0.1126], ["Ga", 0.5, 0.5, 0.1126], ["Ga", 0.6667, 0.8333, 0.1126], ["Ga", 0.5, 0.0, 0.1126], ["Ga", 0.6667, 0.3333, 0.1126], ["Ga", 0.8333, 0.6667, 0.1126], ["Ga", 0.8333, 0.1667, 0.1126], ["N", 0.1667, 0.6667, 0.1265], ["N", 0.3333, 1.0, 0.1265], ["N", 0.1667, 0.1667, 0.1265], ["N", 0.3333, 0.5, 0.1265], ["N", 0.5, 0.8333, 0.1265], ["N", 0.5, 0.3333, 0.1265], ["N", 0.6667, 0.6667, 0.1265], ["N", 0.8333, 1.0, 0.1265], ["N", 0.6667, 0.1667, 0.1265], ["N", 0.8333, 0.5, 0.1265], ["N", 0.0, 0.8333, 0.1265], ["N", 1.0, 0.3333, 0.1265], ["Ga", 0.1667, 0.6667, 0.1689], ["Ga", 0.3333, 1.0, 0.1689], ["Ga", 0.1667, 0.1667, 0.1689], ["Ga", 0.3333, 0.5, 0.1689], ["Ga", 0.5, 0.8333, 0.1689], ["Ga", 0.5, 0.3333, 0.1689], ["Ga", 0.6667, 0.6667, 0.1689], ["Ga", 0.8333, 1.0, 0.1689], ["Ga", 0.6667, 0.1667, 0.1689], ["Ga", 0.8333, 0.5, 0.1689], ["Ga", 0.0, 0.8333, 0.1689], ["Ga", 1.0, 0.3333, 0.1689], ["N", 0.0, 0.5, 0.1828], ["N", 0.1667, 0.8333, 0.1828], ["N", 0.0, 0.0, 0.1828], ["N", 0.1667, 0.3333, 0.1828], ["N", 0.3333, 0.6667, 0.1828], ["N", 0.3333, 0.1667, 0.1828], ["N", 0.5, 0.5, 0.1828], ["N", 0.6667, 0.8333, 0.1828], ["N", 0.5, 0.0, 0.1828], ["N", 0.6667, 0.3333, 0.1828], ["N", 0.8333, 0.6667, 0.1828], ["N", 0.8333, 0.1667, 0.1828], ["Ga", 0.0, 0.5, 0.2252], ["Ga", 0.1667, 0.8333, 0.2252], ["Ga", 0.0, 0.0, 0.2252], ["Ga", 0.1667, 0.3333, 0.2252], ["Ga", 0.3333, 0.6667, 0.2252], ["Ga", 0.3333, 0.1667, 0.2252], ["Ga", 0.5, 0.5, 0.2252], ["Ga", 0.6667, 0.8333, 0.2252], ["Ga", 0.5, 0.0, 0.2252], ["Ga", 0.6667, 0.3333, 0.2252], ["Ga", 0.8333, 0.6667, 0.2252], ["Ga", 0.8333, 0.1667, 0.2252], ["N", 0.1667, 0.6667, 0.2391], ["N", 0.3333, 1.0, 0.2391], ["N", 0.1667, 0.1667, 0.2391], ["N", 0.3333, 0.5, 0.2391], ["N", 0.5, 0.8333, 0.2391], ["N", 0.5, 0.3333, 0.2391], ["N", 0.6667, 0.6667, 0.2391], ["N", 0.8333, 1.0, 0.2391], ["N", 0.6667, 0.1667, 0.2391], ["N", 0.8333, 0.5, 0.2391], ["N", 0.0, 0.8333, 0.2391], ["N", 1.0, 0.3333, 0.2391], ["H", 0.3333, 1.0, 0.2612], ["H", 0.1667, 0.1667, 0.2612], ["H", 0.3333, 0.5, 0.2612], ["H", 0.5, 0.8333, 0.2612], ["H", 0.6667, 0.6667, 0.2612], ["H", 0.6667, 0.1667, 0.2612], ["H", 0.8333, 0.5, 0.2612], ["H", 0.0, 0.8333, 0.2612], ["H", 1.0, 0.3333, 0.2612], ["N", 0.8928, 0.1334, 0.7441], ["Hf", 0.9279, 0.0957, 0.8343], ["Al", 0.1753, 0.1537, 0.9454], ["Al", 0.1629, 0.4774, 0.9459], ["O", 0.0062, 0.0354, 0.9608], ["O", 0.3281, 0.1628, 0.6515], ["O", 0.9779, 0.7039, 0.8963], ["O", 0.2172, 0.5237, 0.8238], ["Hf", 0.7994, 0.481, 0.797], ["Al", 0.8373, 0.9961, 0.9483], ["O", 0.0302, 0.3632, 0.6987], ["O", 0.3379, 0.8447, 0.9107], ["O", 0.3991, 0.4016, 0.8041], ["O", 0.9817, 0.9863, 0.6484], ["O", 0.9746, 0.8577, 0.758], ["Hf", 0.3118, 0.9707, 0.9367], ["N", 0.0023, 0.4809, 0.956], ["O", 0.561, 0.0328, 0.7594], ["Hf", 0.8147, 0.3158, 0.8693], ["O", 0.2443, 0.5383, 0.9118], ["Hf", 0.8209, 0.3088, 0.938], ["N", 0.1469, 0.2111, 0.8309], ["Hf", 0.2146, 0.1541, 0.8711], ["O", 0.6333, 0.5416, 0.9065], ["O", 0.8248, 0.1417, 0.9603], ["O", 0.8378, 0.1975, 0.6475], ["Hf", 0.808, 0.8523, 0.6741], ["O", 0.5334, 0.5192, 0.7486], ["O", 0.4637, 0.9895, 0.9611], ["O", 0.1871, 0.8501, 0.7448], ["O", 0.6731, 0.3079, 0.9608], ["O", 0.653, 0.6649, 0.6934], ["O", 0.4046, 0.7134, 0.6929], ["Hf", 0.1417, 0.9862, 0.6722], ["O", 0.5529, 0.7038, 0.7969], ["Hf", 0.2667, 0.1897, 0.8011], ["O", 0.2067, 0.3776, 0.6511], ["Hf", 0.9888, 0.7078, 0.7265], ["Hf", 0.2336, 0.0617, 0.7397], ["O", 0.1534, 0.1629, 0.7649], ["Al", 0.7776, 0.5574, 0.8856], ["O", 0.6392, 0.8329, 0.6476], ["Hf", 0.6995, 0.0589, 0.7234], ["O", 0.8362, 0.6618, 0.648], ["O", 0.516, 0.9603, 0.6965], ["O", 0.3067, 0.1364, 0.9631], ["Al", 0.4897, 0.8426, 0.6626], ["N", 0.9743, 0.8272, 0.6956], ["Al", 0.5252, 0.1855, 0.8395], ["O", 0.2022, 0.9712, 0.797], ["N", 0.3597, 0.706, 0.7505], ["O", 0.5052, 0.6854, 0.9177], ["Al", 0.5376, 0.5417, 0.7854], ["O", 0.4076, 0.1748, 0.7646], ["O", 0.832, 0.5626, 0.7527], ["Al", 0.5543, 0.1683, 0.7814], ["Al", 0.3659, 0.717, 0.9239], ["Al", 0.0362, 0.818, 0.7903], ["N", 0.1503, 0.843, 0.6481], ["Hf", 0.9951, 0.7174, 0.8491], ["O", 0.7876, 0.9869, 0.6948], ["Hf", 0.8516, 0.9489, 0.7596], ["O", 0.6166, 0.3047, 0.8123], ["O", 0.864, 0.2336, 0.9027], ["N", 0.1314, 0.6733, 0.7], ["O", 0.8073, 0.7255, 0.8675], ["O", 0.8091, 0.8866, 0.9179], ["Al", 0.8442, 0.8912, 0.8818], ["Hf", 0.3341, 0.4575, 0.8412], ["Hf", 0.1823, 0.5951, 0.7878], ["N", 0.144, 0.8162, 0.9574], ["O", 0.8141, 0.9615, 0.801], ["Hf", 0.5065, 0.8419, 0.7772], ["O", 0.934, 0.8195, 0.8206], ["Hf", 0.7048, 0.7491, 0.8289], ["O", 0.6663, 0.3292, 0.6495], ["O", 0.7514, 0.9197, 0.8543], ["O", 0.8276, 0.5184, 0.697], ["Hf", 0.6571, 0.5043, 0.6694], ["O", 0.3078, 0.4634, 0.706], ["N", 0.0223, 0.6437, 0.7993], ["O", 0.3363, 0.694, 0.6447], ["O", 0.7087, 0.3118, 0.7656], ["O", 0.4817, 0.0476, 0.814], ["N", 0.2049, 0.3357, 0.9526], ["Hf", 0.3269, 0.3239, 0.6802], ["O", 0.3316, 0.7902, 0.8021], ["Hf", 0.2047, 0.5442, 0.6764], ["N", 0.3139, 0.3564, 0.8817], ["Hf", 0.6728, 0.6834, 0.9377], ["O", 0.614, 0.2024, 0.8706], ["Hf", 0.3182, 0.8187, 0.7178], ["O", 0.5261, 0.6078, 0.8484], ["N", 0.5197, 0.3418, 0.6974], ["Hf", 0.9862, 0.6543, 0.9369], ["O", 0.3237, 0.0186, 0.7026], ["O", 0.5151, 0.5221, 0.9593], ["N", 0.6522, 0.8476, 0.7442], ["O", 0.197, 0.8502, 0.8492], ["O", 0.8203, 0.4473, 0.9085], ["Al", 0.0166, 0.6811, 0.6656], ["Hf", 0.6834, 0.3914, 0.728], ["O", 0.2149, 0.0853, 0.913], ["Hf", 0.5126, 0.1443, 0.6786], ["N", 0.8411, 0.5048, 0.8503], ["Hf", 0.8681, 0.341, 0.6741], ["O", 0.4991, 0.001, 0.646], ["O", 0.6989, 0.5851, 0.8019], ["O", 0.3059, 0.6429, 0.9604], ["O", 0.876, 0.2365, 0.8375], ["N", 0.0139, 0.519, 0.6509], ["O", 0.0, 0.0397, 0.8724], ["O", 0.8323, 0.6626, 0.9588], ["N", 0.6955, 0.2323, 0.7049], ["O", 0.6999, 0.8464, 0.9653], ["Al", 0.303, 0.9152, 0.8189], ["O", 0.1241, 0.428, 0.7622], ["Hf", 0.3869, 0.4666, 0.9184], ["Hf", 0.0905, 0.2819, 0.7333], ["Hf", 0.5026, 0.6515, 0.7241], ["O", 0.3546, 0.1577, 0.8423], ["O", 0.4915, 0.4728, 0.6473], ["N", 0.1849, 0.1639, 0.7065]]}, "definitions": "The barrier for holes is the channel's valence edge less the insulator's, and that for electrons is the insulator's conduction edge less the channel's. By our own rule, the glass's valence edge passes over one filled level for every 20 anions, which in oxides usually puts it 0.2 to 0.7 eV under the highest, and with nitrogen can put it further. Its conduction edge passes over up to as many empty levels that are spread over fewer than ten atoms.", "run_times": ["r²SCAN and HSE06 on the channel's crystal (4 atoms): 11 s on 16 vCPUs (Intel Xeon).", "melt, quench and vibrations of the glass with PET-MAD, 6 runs (107 atoms): 1,385 to 3,462 s each on 4 vCPUs (AMD EPYC, Intel Xeon).", "r²SCAN relaxation of the glass in the DFT code, 6 runs (107 atoms): 176 to 462 s each on 16 vCPUs (AMD EPYC, Intel Xeon).", "levels of the glass in the DFT code, once with HSE06 and twice with dielectric-dependent PBE0, 6 runs (107 atoms): 370 to 725 s each on 16 vCPUs (AMD EPYC, Intel Xeon).", "melt and quench of the insulator on the channel with PET-MAD, 10 runs (291 atoms): 1,362 to 1,567 s each on 16 vCPUs (AMD EPYC).", "r²SCAN relaxation of the stack in the DFT code, 10 runs (381 atoms): 504 to 1,273 s each on 16 vCPUs (Intel Xeon)."]}